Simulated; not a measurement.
{"fragment": "CH3C(C)CH", "formula": "C4H4", "covered_by": "O*, 10 in the cell, or 9.8 a nm²", "face": "Ru(0001)", "about": "Part of a network of reactions for the thermal atomic layer deposition of Ru on itself. The slab was cut from the crystal at rev-vdW-DF2's lattice (a = 2.711, c = 4.276 Å), and is 6.4 Å thick, with its lowest 50% of atoms held. In rev-vdW-DF2's tests of this slab with Cl, CO and an adatom, a finer k-mesh than the energies' moved an energy of adsorption by up to 0.01 eV (0.5%), a wider cell (where the site was the same) by 0.01 eV (0.6%), and more held layers by 0.07 eV (3.3%), where the percentages are of those energies' mean size.", "method": "Plane-wave PAW DFT in our DFT code. rev-vdW-DF2 made the structures and vibrations, from starts that learned potentials proposed, and r²SCAN+rVV10, optB88-vdW and RPBE are single points on those structures. optB88-vdW is close kin to rev-vdW-DF2, so their agreement shows little. RPBE has no dispersion, so it binds large fragments too weakly, to the slab and to each other. A star marks what is adsorbed. Energies are electronic, with no zero-point energy unless they say so. PET-MAD ran with D3 dispersion. The slab is Ru64, with its lowest 32 atoms held, in a cell of 1.02 nm² by 25 Å, with a dipole correction. Its k-mesh is 2×2 shifted for structures and 3×3 shifted for energies, which are extrapolated from a Gaussian smearing of 0.2 eV. Each energy had a search for lower electronic states. rev-vdW-DF2's also tested for a magnet, and the other methods have spin only where it found one. In a bond or a structure the slab's atoms are marked (s) and the layer's (l), and z is from the slab's highest atom under the layer alone. Atoms count as bonded within 1.22 times the sum of their covalent radii plus 0.1 Å, and hollows of different stacking aren't told apart. Wavenumbers are with the slab held still, so by the reduced mass the stretch of a bond to one of its atoms is too low, by up to about half where that atom is much the lighter. The layer is held still too, so the stretch of a heavy atom's bond to one of its light atoms can be several times too low. The layer's copies are spectators, and whatever the equation names is added to them. Every structure has that same count, which stay whole on the slab but are arranged anew, and its energy is taken against the layer alone, as its own search arranged it, which needn't be the lowest way. What is added can squeeze the spectators into the rest of a small cell, which can cost more than on a wide face at this coverage. Only a metal atom that is added, bare or in a complex, may bond to spectators, and not if one of its ligands is their like. Any other bond to one counts as another species, and so as another step. Whether such a layer would form, or last at a process's temperature, isn't tested here.", "the_layer_alone_in_rev-vdW-DF2": {"copies_by_their_bonds": {"O to 3 Ru": 10}}, "known_errors": ["Against 9 binding energies of H, O and small molecules on Ru, Rh and Ir, derived from measurements, the mean absolute error was 0.33 eV (29% of the mean size) in rev-vdW-DF2, 0.49 (43%) in r²SCAN+rVV10, 0.33 (29%) in optB88-vdW and 0.29 (25%) in RPBE. In rev-vdW-DF2, all of them were too strong. RPBE's error is mostly that of NH₃ and two alkanes, which it binds too weakly or not at all. In rev-vdW-DF2, 7 differences between them of over 0.2 eV (0.61 on average) were 25% off, and 100% had the right sign. So rev-vdW-DF2 missed our pass mark (0.2 eV and 25%, with differences under 50% off and 85% right in sign). Trends between faces are barely tested. No measured case had a halogen, a precursor or a large ligand, or was on Mo or a compound.", "That check is of clean faces. Among spectators only two values were checked, water's binding among O on Ru and CO's barrier to burning among O on Rh (with 0.44 of a layer, against the measured 0.5), and the mean absolute error was 0.18 eV (20% of the mean size) in rev-vdW-DF2, 0.33 (37%) in r²SCAN+rVV10, 0.18 (21%) in optB88-vdW and 0.27 (30%) in RPBE. These are too few for a pass.", "A lower arrangement may exist. A fragment that is no step's reactant has seldom had such a start.", "Of 161 random states and tops on covered faces, a search twice as long from another seed found one lower by over 0.1 eV for 29 (18%), by 1.12 eV at most, and only a higher one for 25. It found one for 1 of the 2 that had none.", "In 14 random cases with no spin in the narrower cells, VASP's r²SCAN+rVV10 gave the saddles' heights over their two ends within 0.008 eV of this program's on average (1.0% of their mean size), and 0.04 eV at worst."], "search": "The learned potential PET-MAD relaxed 56 starts, and then 32 changes to the lowest. Some were set aside, as it broke up (3 starts); a spectator rose out of contact with the slab (1 start); it bonded to a spectator (1 start). Another learned potential relaxed the lowest again. DFT relaxed 5 of the proposed structures.", "reaction": "4 CH4(g) → CH3C(C)CH* + 6 H2(g)", "its_energy_eV": {"covered": {"rev-vdW-DF2": 3.85, "r²SCAN+rVV10": 4.18, "optB88-vdW": 3.97, "RPBE": 5.45, "range": "1.60 eV, 37% of their mean size (0.33 eV without RPBE)", "signs": "agree"}, "clean": {"rev-vdW-DF2": 2.9, "r²SCAN+rVV10": 3.21, "optB88-vdW": 3.02, "RPBE": 4.3}}, "rise_from_the_clean_face_eV": {"rev-vdW-DF2": 0.95, "r²SCAN+rVV10": 0.97, "optB88-vdW": 0.96, "RPBE": 1.15, "range": "0.20 eV, 20% of their mean size (0.02 eV without RPBE)", "signs": "agree"}, "in_rev-vdW-DF2": {"bonded": "C to 3 Ru; C to 1 Ru; C to 2 Ru", "bonded_on_the_clean_face": "C to 3 Ru; C to 1 Ru; C to 2 Ru", "bonds_to_the_slab_Å": {"C1–Ru(s)": [1.98, 1.99, 2.04], "C2–Ru(s)": [2.29], "C3–Ru(s)": [2.06, 2.25]}, "own_bonds_Å": {"C1–C2": 1.43, "C2–C3": 1.42, "C3–H4": 1.1, "C2–C5": 1.5, "C5–H6": 1.1, "C5–H7": 1.1, "C5–H8": 1.1}, "bader_charge_e": -0.45, "bader_charges_e": {"C1": -0.43, "C2": -0.02, "C3": -0.27, "H4": 0.09, "C5": 0.03, "H6": 0.07, "H7": 0.04, "H8": 0.04}, "work_function_eV": {"the_layer_alone": 6.38, "with_it": 5.6}, "wavenumbers_cm-1": "104 127 184 261 333 379 449 572 611 667 834 907 989 1005 1121 1281 1341 1354 1420 1428 2945 3001 3013 3047", "to_the_nearest_spectators_Å": ["H4–O(l) 2.56", "C1–O(l) 2.69", "C1–O(l) 2.73"], "structure_Å": "C1 0.00 0.00 1.13; C2 -0.28 1.03 2.09; C3 -1.37 1.83 1.67; H4 -1.63 2.68 2.32; C5 0.56 1.31 3.30; H6 1.60 1.00 3.14; H7 0.16 0.73 4.15; H8 0.53 2.38 3.56; Ru(s) -1.33 -0.79 -0.11; Ru(s) 1.41 -0.76 -0.03; Ru(s) 0.01 1.63 -0.10; Ru(s) -2.60 1.54 0.04; O(l) -2.66 4.73 1.18; O(l) -1.33 -2.33 1.19; O(l) 2.73 0.12 1.20"}, "run_times": ["a search for a fragment's layers with the learned potential PET-MAD (82 atoms): 707 s on 16 vCPUs (AMD EPYC).", "anneals by molecular dynamics, and relaxations with a learned potential, and not DFT (74 atoms): 107 s on one shared H100.", "relaxations with a learned potential, and not DFT, 2 runs (74 to 82 atoms): 1 s each on one shared H100.", "rev-vdW-DF2 relaxation of a slab in our DFT code, 9 runs (74 to 82 atoms): 36 to 301 s each on 16 vCPUs (AMD EPYC, Intel Xeon).", "rev-vdW-DF2 single point on a slab in our DFT code, with a search for lower electronic states, 4 runs (74 to 82 atoms): 19 to 676 s each on 16 vCPUs (AMD EPYC, Intel Xeon).", "a search for a fragment's poses with the learned potential PET-MAD (72 atoms): 163 s on 16 vCPUs (AMD EPYC).", "a search for a fragment's poses among spectators with the learned potential PET-MAD (82 atoms): 332 s on 16 vCPUs (Intel Xeon).", "r²SCAN+rVV10 single point on a slab in our DFT code, with a search for lower electronic states, 2 runs (74 to 82 atoms): 116 to 275 s each on 16 vCPUs (AMD EPYC, Intel Xeon).", "optB88-vdW single point on a slab in our DFT code, with a search for lower electronic states, 2 runs (74 to 82 atoms): 38 to 59 s each on 16 vCPUs (AMD EPYC).", "RPBE single point on a slab in our DFT code, with a search for lower electronic states, 2 runs (74 to 82 atoms): 33 to 71 s each on 16 vCPUs (AMD EPYC, Intel Xeon).", "rev-vdW-DF2 force constants of an adsorbate by finite differences in our DFT code, 2 runs (82 atoms): 451 to 1,145 s each on 16 vCPUs (AMD EPYC, Intel Xeon)."]}